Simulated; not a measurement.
{"formula": "Sr5As4", "space_group": "Cmce", "property": "Seebeck coefficient against doping and temperature", "of": {"carriers": "holes"}, "method": {"name": "Boltzmann equation at a constant relaxation time, on r²SCAN's bands with spin–orbit coupling and without rVV10", "program": "The DFT code and BoltzTraP2 26.3.1", "known_error": "In our tests on 18 doped crystals with gaps under 1 eV in r²SCAN, it missed 76 measured coefficients by 24 μV/K in the median, and nine in ten by under 100. Our checks add no k-points between the lines that a note describes, so a value can occasionally be off by several times what they show, above all where many bands cross near an edge, as in a supercell."}, "notes": ["Each mass is that of one parabolic band with as many holes and the same conductivity or Seebeck coefficient. Those are of the holes alone, and count the undoped crystal's own among them.", "While one sign of carrier conducts, the coefficient depends on how the relaxation time changes with energy, and not on its length. The second set of values has scattering in proportion to the density of states, which in doped crystals missed measurements by more, nearly always falling short, and sometimes had the wrong sign.", "The highest power factor is sought among the dopings of 10¹⁷ to 10²¹ per cm³ that give the coefficient the carriers' own sign, and leave the Fermi level within 0.5 eV of the gap.", "Doping only moves the Fermi level in the static crystal's bands, which is crude at 10²¹ per cm³. Phonon drag and polarons are left out, and whether the crystal can be so doped or so heated isn't calculated."], "caution": "Some of these results are doubtful; see the notes after them.", "values": {"net_doping_per_cm3": [1e+18, 1e+19, 1e+20, 1e+21], "seebeck_coefficient_microvolt_per_K": {"300 K": [542, 344, 149, 17], "600 K": [470, 403, 207, 39], "900 K": [20, 248, 242, 67]}, "seebeck_coefficient_with_scattering_by_density_of_states_microvolt_per_K": {"300 K": [533, 335, 139, -7], "600 K": [547, 387, 189, -3], "900 K": [290, 348, 217, 20]}, "seebeck_coefficient_by_axis_microvolt_per_K": {"a": {"300 K": [null, null, null, 153], "600 K": [null, null, null, 249], "900 K": [null, null, 486, 260]}, "b": {"300 K": [542, 343, 148, 19], "600 K": [451, 402, 207, 40], "900 K": [null, 216, 241, 68]}, "c": {"300 K": [543, 345, 149, 14], "600 K": [486, 402, 206, 31], "900 K": [null, 268, 238, 57]}}, "conductivity_over_relaxation_time_1e18_per_ohm_m_s": {"300 K": [0.032, 0.32, 3.1, 20], "600 K": [0.035, 0.29, 2.8, 18], "900 K": [0.27, 0.37, 2.3, 15]}, "conductivity_over_relaxation_time_by_axis_1e18_per_ohm_m_s": {"a": {"300 K": [null, null, null, 0.57], "600 K": [null, null, null, 1.0], "900 K": [null, null, 0.059, 1.3]}, "b": {"300 K": [0.035, 0.35, 3.4, 22], "600 K": [0.039, 0.31, 3.0, 19], "900 K": [0.32, 0.41, 2.5, 16]}, "c": {"300 K": [0.062, 0.61, 5.9, 37], "600 K": [0.066, 0.55, 5.3, 33], "900 K": [0.48, 0.68, 4.4, 27]}}, "undoped_seebeck_coefficient_microvolt_per_K": {"300 K": null, "600 K": 18, "900 K": -17}, "undoped_seebeck_coefficient_with_scattering_by_density_of_states_microvolt_per_K": {"300 K": 706, "600 K": 446, "900 K": 272}, "undoped_seebeck_coefficient_by_axis_microvolt_per_K": {"a": {"300 K": null, "600 K": null, "900 K": null}, "b": {"300 K": null, "600 K": null, "900 K": null}, "c": {"300 K": null, "600 K": null, "900 K": null}}, "undoped_conductivity_over_relaxation_time_1e18_per_ohm_m_s": {"300 K": 1e-05, "600 K": 0.019, "900 K": 0.27}, "undoped_conductivity_over_relaxation_time_by_axis_1e18_per_ohm_m_s": {"a": {"300 K": null, "600 K": null, "900 K": null}, "b": {"300 K": 1.1e-05, "600 K": 0.023, "900 K": 0.32}, "c": {"300 K": 1.9e-05, "600 K": 0.035, "900 K": 0.47}}, "undoped_carriers_of_each_sign_per_cm3": {"300 K": 170000000000000.0, "600 K": 3.8e+17, "900 K": 6.1e+18}, "fermi_level_below_the_valence_band_top_eV": {"300 K": [-0.11, -0.05, 0.03, 0.26], "600 K": [-0.26, -0.14, -0.01, 0.24], "900 K": [-0.29, -0.23, -0.06, 0.2]}, "conductivity_mass_in_electron_masses": {"300 K": [0.87, 0.87, 0.9, 1.4], "600 K": [0.98, 0.98, 1.0, 1.6], "900 K": [1.2, 1.2, 1.2, 1.9]}, "seebeck_mass_in_electron_masses": {"300 K": [1.5, 1.4, 1.3, 0.57], "600 K": [1.2, 1.2, 1.1, 0.65], "900 K": [1.0, 1.0, 1.0, 0.77]}, "highest_power_factor_over_relaxation_time_1e10_W_per_m_K2_s": {"300 K": 7.0, "600 K": 12, "900 K": 15}, "doping_at_that_power_factor_per_cm3": {"300 K": 8e+19, "600 K": 1e+20, "900 K": 2e+20}, "seebeck_coefficient_at_that_power_factor_microvolt_per_K": {"300 K": 171, "600 K": 178, "900 K": 180}, "gap_of_these_bands_eV": 0.69}, "structure": {"cell": {"a": 16.074, "b": 8.116, "c": 8.156}, "sites": [["Sr", "4a", 0, 0, 0], ["Sr", "16g", 0.1468, 0.1683, 0.3367], ["As", "8d", 0.1968, 0, 0], ["As", "8f", 0, 0.1105, 0.6103]], "relaxed_in": "r²SCAN+rVV10", "starting_structure": "a calculated one from the Open Quantum Materials Database"}, "ground_state": {"method": "r²SCAN+rVV10", "program": "dft", "energy_above_hull_meV_per_atom": 0, "magnetic_order": "none"}, "notes_on_the_results": {"notes": ["The undoped crystal's own electrons and holes change the coefficient by 10 μV/K or more up to 10¹⁸ per cm³ at 600 K and up to 10¹⁹ at 900 K, and the second set's often at heavier doping and lower temperature too. Those values hang on the gap, and on giving electrons and holes the same relaxation time. r²SCAN usually makes a gap too narrow. HSE06 gives these bands a gap of 1.03 eV.", "The bands have a gap of 0.69 eV, against a gap of 0.69 eV without spin–orbit coupling.", "Within 0.3 eV of their top, the valence bands have maxima at Γ (one valley).", "The sums count the calculated bands' states within 1.2 eV of the band edges, with BoltzTraP2's limit on the Fermi function's argument (fd._FD_XMAX) set to 60. For the second set, our script finds the mean squared velocity at each energy in bins of 0.005 meV, on up to eight randomly shifted k-meshes.", "BoltzTraP2 interpolated the bands from 811 k-points that symmetry leaves distinct, and misses further points near the edges by about 1 meV. The crystal's lattice planes lie up to 8.2 Å apart, so each k-point near a band edge was put on a line of 12 across the zone, at right angles to those planes. As a check, the sums were repeated with lines of half as many, and with a Fourier series that is smoother from one line to the next, each time with other random shifts. That changes the given tables of Seebeck coefficients and conductivities by 5% or less, with a coefficient's size taken as at least 86 μV/K and at most 500. Any that it changes by over 5%, or doesn't give, is null, as is an axis's coefficient wherever its conductivity is. So is any mass or power factor that rests on one, or itself changes by over 10%, or whose best doping isn't settled.", "The undoped values hang on the gap, and the coefficient above all on the assumption that electrons and holes have the same relaxation time. At 900 K the two sets disagree even in its sign, so the bands alone don't settle it. At 300 K they hold only for a perfect crystal, since a real one's defects can outnumber so few carriers.", "The values without an axis are for grains of all orientations side by side. It can conduct under 5% as well along a as it does at best, so the coefficient there is of little use, and a few carriers of the other sign can set it.", "The remaining notes are on the crystal's structure and ground state.", "At its size, the gap in r²SCAN+rVV10 is typically 20 to 40% too narrow, by our tests, and can be under half the real one."]}, "run_times": {"this_property": ["r²SCAN single point, 2 runs (18 atoms): 18 s (3×3×3 k-mesh) and 41 s (90 k-points) on 4 vCPUs (AMD EPYC).", "r²SCAN single point with band energies, 5 runs (18 atoms, 48 k-points): from 9 s (bands at 13 k-points) to 22 s (bands at 63 k-points) on 16 vCPUs (AMD EPYC), summing to 66 s.", "r²SCAN+SOC single point with band energies, 4 runs (18 atoms, 36 k-points): from 80 s (bands at 24 k-points) to 4.5 min (bands at 149 k-points) on 16 vCPUs (Intel Xeon), summing to 12 min.", "r²SCAN+SOC single point with band energies, 3 runs (18 atoms, 36 k-points): from 3.0 min (bands at 144 k-points) to 9.0 min (bands at 143 k-points) on 16 vCPUs (Intel Xeon), summing to 16 min.", "BoltzTraP2, band interpolation and Boltzmann transport, 3 runs (18 atoms, 14 bands): from 7 s (811 irreducible k-points) to 14 s (712 irreducible k-points) on 4 vCPUs (AMD EPYC), summing to 31 s.", "BoltzTraP2, band interpolation and search for valleys (18 atoms, 14 bands, 386 irreducible k-points): 2 s on 4 vCPUs (AMD EPYC).", "Together these used 8.1 vCPU-hours."]}}